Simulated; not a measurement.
{"series": "A molecule breaks one of a surface atom's bonds (the proton's relay: none; the surface: α-cristobalite SiO₂(101) with 4.9 single silanols per nm²; the site: 1; the bond: to *O (a back bond); the atom's end groups: F₃; the atom's bonds to the solid: 1; the earlier steps: 2 × HF; the reacting element: Zr)", "what_changes": "the etchant", "about": "These values are gathered from the members' own records, and the series may have further members that aren't given here. A pair of members is compared in the methods that have both. The methods disagree on it if two put it in opposite orders, each by more than any stated margin, and it's otherwise too close to tell if one is within that margin. Signs are counted likewise. A percentage is null where the mean size is within the margin. Agreement between methods doesn't show that they're right.", "quantities": [{"quantity": "the barrier from the lowest earlier minimum on the surface to the saddle, in eV", "methods_and_checks": ["Plane-wave PAW DFT on slabs in VASP 6.6.1, with no zero-point terms. A learned potential proposed the structures, r²SCAN+rVV10 converged them, and any other method is a single point on those. Where 17 saddles from the same search were set against experiments, mostly for small molecules on silicon and metals, r²SCAN+rVV10's energy from the gas was off by 0.38 eV on average (70% of their mean size), and too low in 16. Against seven measured activation energies of eliminations from silanes, halodisilanes and germanes in the gas, r²SCAN+rVV10 with zero-point terms was off by 0.18 eV on average (8%), and missed our mark on the changes between like reactions (0.28 eV off, or about 100% of their mean size). On those molecules ωB97M-V (7%) and CCSD(T) (5%) met our marks. The highest step of one atom's removal didn't predict the measured activation energies of eight whole etches of Si and SiO₂, and missed our mark. Three of those, all by halogens or their atoms, had a stage for which no path to a stable product was found, and the other five were off by 0.8 eV on average (about 80%). These checks, and any counts of repeated searches, are from calculations in our DFT code, another code. The quickest 26 of 28 steps that were searched afresh in both codes had the same sort of outcome, though in one a search found only a part of the path. Their r²SCAN+rVV10 barriers and other energies differed by a mean 0.018 eV (under 2%), and by at most 0.05 eV but for two reaction energies (0.13 and 0.28 eV), whose searches probably found different products. The other 2 weren't compared. RPBE has no dispersion term, so can put a state that dispersion binds, as it does a large adsorbed molecule, far too high. The methods' agreement is therefore also counted without it. A value “on a cluster” is a hybrid's on the slab, corrected to the named method on a cluster that is cut from it, and so isn't independent of that hybrid's."]}, {"quantity": "the largest rise on the whole way from the reactants to the products, any desorption included, in eV", "methods_and_checks": ["Plane-wave PAW DFT on slabs in VASP 6.6.1, with no zero-point terms. A learned potential proposed the structures, r²SCAN+rVV10 converged them, and any other method is a single point on those. Where 17 saddles from the same search were set against experiments, mostly for small molecules on silicon and metals, r²SCAN+rVV10's energy from the gas was off by 0.38 eV on average (70% of their mean size), and too low in 16. Against seven measured activation energies of eliminations from silanes, halodisilanes and germanes in the gas, r²SCAN+rVV10 with zero-point terms was off by 0.18 eV on average (8%), and missed our mark on the changes between like reactions (0.28 eV off, or about 100% of their mean size). On those molecules ωB97M-V (7%) and CCSD(T) (5%) met our marks. The highest step of one atom's removal didn't predict the measured activation energies of eight whole etches of Si and SiO₂, and missed our mark. Three of those, all by halogens or their atoms, had a stage for which no path to a stable product was found, and the other five were off by 0.8 eV on average (about 80%). These checks, and any counts of repeated searches, are from calculations in our DFT code, another code. The quickest 26 of 28 steps that were searched afresh in both codes had the same sort of outcome, though in one a search found only a part of the path. Their r²SCAN+rVV10 barriers and other energies differed by a mean 0.018 eV (under 2%), and by at most 0.05 eV but for two reaction energies (0.13 and 0.28 eV), whose searches probably found different products. The other 2 weren't compared. RPBE has no dispersion term, so can put a state that dispersion binds, as it does a large adsorbed molecule, far too high. The methods' agreement is therefore also counted without it. A value “on a cluster” is a hybrid's on the slab, corrected to the named method on a cluster that is cut from it, and so isn't independent of that hybrid's."]}, {"quantity": "the saddle's energy from the gas, in eV"}, {"quantity": "the adsorption energy, in eV", "methods_and_checks": ["Plane-wave PAW DFT on slabs in VASP 6.6.1, with no zero-point terms. A learned potential proposed the structures, r²SCAN+rVV10 converged them, and any other method is a single point on those. Where 17 saddles from the same search were set against experiments, mostly for small molecules on silicon and metals, r²SCAN+rVV10's energy from the gas was off by 0.38 eV on average (70% of their mean size), and too low in 16. Against seven measured activation energies of eliminations from silanes, halodisilanes and germanes in the gas, r²SCAN+rVV10 with zero-point terms was off by 0.18 eV on average (8%), and missed our mark on the changes between like reactions (0.28 eV off, or about 100% of their mean size). On those molecules ωB97M-V (7%) and CCSD(T) (5%) met our marks. The highest step of one atom's removal didn't predict the measured activation energies of eight whole etches of Si and SiO₂, and missed our mark. Three of those, all by halogens or their atoms, had a stage for which no path to a stable product was found, and the other five were off by 0.8 eV on average (about 80%). These checks, and any counts of repeated searches, are from calculations in our DFT code, another code. The quickest 26 of 28 steps that were searched afresh in both codes had the same sort of outcome, though in one a search found only a part of the path. Their r²SCAN+rVV10 barriers and other energies differed by a mean 0.018 eV (under 2%), and by at most 0.05 eV but for two reaction energies (0.13 and 0.28 eV), whose searches probably found different products. The other 2 weren't compared. RPBE has no dispersion term, so can put a state that dispersion binds, as it does a large adsorbed molecule, far too high. The methods' agreement is therefore also counted without it. A value “on a cluster” is a hybrid's on the slab, corrected to the named method on a cluster that is cut from it, and so isn't independent of that hybrid's."], "members": [{"member": "HCl", "r²SCAN+rVV10": -0.44, "HSE06-D3(BJ)": -0.43, "rev-vdW-DF2": -0.41, "RPBE": -0.07}, {"member": "HF", "note": "Its own record lists a doubt.", "r²SCAN+rVV10": -0.72, "HSE06-D3(BJ)": -0.65, "rev-vdW-DF2": -0.65, "RPBE": -0.35}, {"member": "H₂O", "note": "Its own record lists a doubt.", "r²SCAN+rVV10": -0.97, "HSE06-D3(BJ)": -0.87, "rev-vdW-DF2": -0.88, "RPBE": -0.47, "ωB97M-V on a cluster": -0.89}], "agreement": {"margin": 0.03, "all methods but RPBE and ωB97M-V on a cluster": {"on_each_member's_sign": {"agree": 3, "disagree": 0}, "on_each_pair's_order": {"agree": 3, "disagree": 0}}, "all methods": {"on_each_member's_sign": {"agree": 3, "disagree": 0}, "on_each_pair's_order": {"agree": 3, "disagree": 0}}, "HSE06-D3(BJ) against r²SCAN+rVV10": {"on_each_member's_sign": {"agree": 3, "disagree": 0}, "on_each_pair's_order": {"agree": 3, "disagree": 0}, "mean_difference": 0.06, "mean_absolute_difference_as_percent_of_the_mean_size": 8.5, "mean_absolute_difference_in_changes_between_members_as_percent_of_their_mean_size": 17.0}, "rev-vdW-DF2 against r²SCAN+rVV10": {"on_each_member's_sign": {"agree": 3, "disagree": 0}, "on_each_pair's_order": {"agree": 3, "disagree": 0}, "mean_difference": 0.0633, "mean_absolute_difference_as_percent_of_the_mean_size": 8.9, "mean_absolute_difference_in_changes_between_members_as_percent_of_their_mean_size": 11.3}, "RPBE against r²SCAN+rVV10": {"on_each_member's_sign": {"agree": 3, "disagree": 0}, "on_each_pair's_order": {"agree": 3, "disagree": 0}, "mean_difference": 0.413, "mean_absolute_difference_as_percent_of_the_mean_size": 58.2, "mean_absolute_difference_in_changes_between_members_as_percent_of_their_mean_size": 24.5}}}, {"quantity": "the reaction energy, in eV", "methods_and_checks": ["Plane-wave PAW DFT on slabs in VASP 6.6.1, with no zero-point terms. A learned potential proposed the structures, r²SCAN+rVV10 converged them, and any other method is a single point on those. Where 17 saddles from the same search were set against experiments, mostly for small molecules on silicon and metals, r²SCAN+rVV10's energy from the gas was off by 0.38 eV on average (70% of their mean size), and too low in 16. Against seven measured activation energies of eliminations from silanes, halodisilanes and germanes in the gas, r²SCAN+rVV10 with zero-point terms was off by 0.18 eV on average (8%), and missed our mark on the changes between like reactions (0.28 eV off, or about 100% of their mean size). On those molecules ωB97M-V (7%) and CCSD(T) (5%) met our marks. The highest step of one atom's removal didn't predict the measured activation energies of eight whole etches of Si and SiO₂, and missed our mark. Three of those, all by halogens or their atoms, had a stage for which no path to a stable product was found, and the other five were off by 0.8 eV on average (about 80%). These checks, and any counts of repeated searches, are from calculations in our DFT code, another code. The quickest 26 of 28 steps that were searched afresh in both codes had the same sort of outcome, though in one a search found only a part of the path. Their r²SCAN+rVV10 barriers and other energies differed by a mean 0.018 eV (under 2%), and by at most 0.05 eV but for two reaction energies (0.13 and 0.28 eV), whose searches probably found different products. The other 2 weren't compared. RPBE has no dispersion term, so can put a state that dispersion binds, as it does a large adsorbed molecule, far too high. The methods' agreement is therefore also counted without it. A value “on a cluster” is a hybrid's on the slab, corrected to the named method on a cluster that is cut from it, and so isn't independent of that hybrid's."], "members": [{"member": "HCl", "note": "It's to the lowest product found. The path's own is +1.10 eV in r²SCAN+rVV10.", "r²SCAN+rVV10": 1.0, "HSE06-D3(BJ)": 1.01, "rev-vdW-DF2": 0.82, "RPBE": 0.03}, {"member": "HF", "note": "Its own record lists a doubt. It's to the lowest product found. The path's own is +0.90 eV in r²SCAN+rVV10.", "r²SCAN+rVV10": 0.79, "HSE06-D3(BJ)": 0.84, "rev-vdW-DF2": 0.58, "RPBE": -0.23}, {"member": "H₂O", "note": "Its own record lists a doubt. It's to the lowest product found. The path's own is +1.43 eV in r²SCAN+rVV10.", "r²SCAN+rVV10": 1.31, "HSE06-D3(BJ)": 1.33, "rev-vdW-DF2": 1.08, "RPBE": 0.34}], "agreement": {"margin": 0.03, "all methods but RPBE": {"on_each_member's_sign": {"agree": 3, "disagree": 0}, "on_each_pair's_order": {"agree": 3, "disagree": 0}}, "all methods": {"on_each_member's_sign": {"agree": 1, "disagree": 1, "too_close_to_tell": 1}, "on_each_pair's_order": {"agree": 3, "disagree": 0}}, "HSE06-D3(BJ) against r²SCAN+rVV10": {"on_each_member's_sign": {"agree": 3, "disagree": 0}, "on_each_pair's_order": {"agree": 3, "disagree": 0}, "mean_difference": 0.0267, "mean_absolute_difference_as_percent_of_the_mean_size": 2.6, "mean_absolute_difference_in_changes_between_members_as_percent_of_their_mean_size": 7.7}, "rev-vdW-DF2 against r²SCAN+rVV10": {"on_each_member's_sign": {"agree": 3, "disagree": 0}, "on_each_pair's_order": {"agree": 3, "disagree": 0}, "mean_difference": -0.207, "mean_absolute_difference_as_percent_of_the_mean_size": 20.0, "mean_absolute_difference_in_changes_between_members_as_percent_of_their_mean_size": 9.6}, "RPBE against r²SCAN+rVV10": {"on_each_member's_sign": {"agree": 1, "disagree": 1, "too_close_to_tell": 1}, "on_each_pair's_order": {"agree": 3, "disagree": 0}, "mean_difference": -0.987, "mean_absolute_difference_as_percent_of_the_mean_size": 95.5, "mean_absolute_difference_in_changes_between_members_as_percent_of_their_mean_size": 9.6}}}]}